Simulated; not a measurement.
{"formula": "Ca2PtAg", "space_group": "P2_1/m", "property": "Bader charges", "method": {"name": "r²SCAN, with Bader's analysis of the density", "program": "our DFT code", "known_error": "In our tests on over 100 crystals, our DFT code's and VASP's mean charges of an element differed by 0.01 e in the median, and by about 0.3 e at most, in perchlorates, where our DFT code's match a calculation with all the electrons."}, "notes": ["A Bader charge is not an oxidation state: in a salt it's usually smaller, and in an alloy it also counts how the atoms share the space.", "Our own script averages the atoms' charges, and gives any maximum of the density on a bond between two like atoms of a non-metal or metalloid to those atoms.", "Electrons between the atoms, as in an electride, count as an atom's unless the density has a maximum there.", "The values leave out spin–orbit coupling."], "caution": "The crystal's structure or ground state is in some doubt; see the notes after the results.", "values": {"mean_charges_e": {"Ca": 1.37, "Pt": -1.79, "Ag": -0.95}, "mean_basin_volumes_Å3": {"Ca": 14.7, "Pt": 36.5, "Ag": 31.6}}, "structure": {"cell": {"a": 5.857, "b": 4.465, "c": 7.97, "beta": 110.67}, "sites": [["Ca", "2e", 0.2067, 0.25, 0.4368], ["Ca", "2e", 0.234, 0.25, 0.9216], ["Pt", "2e", 0.6452, 0.25, 0.2895], ["Ag", "2e", 0.6636, 0.25, 0.7849]], "relaxed_in": "r²SCAN", "starting_structure": "a calculated one from the Alexandria database"}, "ground_state": {"method": "r²SCAN", "program": "our DFT code", "energy_above_hull_meV_per_atom": 0, "magnetic_order": "none"}, "notes_on_the_results": {"notes": ["The remaining notes are on the crystal's structure and ground state.", "Learned potentials relaxed some other structures of this formula and put them higher, and DFT didn't calculate them, so one may still be lower."]}, "run_times": {"this_property": ["Our DFT code, r²SCAN single point with Bader charges (8 atoms, 480 k-points): 13 s on 16 vCPUs (AMD EPYC)."]}}